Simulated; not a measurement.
{"formula": "Ca3Al2N4", "space_group": "P2_1/c", "property": "Bader charges", "method": {"name": "r²SCAN, with Bader's analysis of the density", "program": "our DFT code", "known_error": "In our tests on over 100 crystals, our DFT code's and VASP's mean charges of an element differed by 0.01 e in the median, and by about 0.3 e at most, in perchlorates, where our DFT code's match a calculation with all the electrons."}, "notes": ["Sites are numbered by element in the order of the structure's list, and are given only where an element's atoms differ by 0.05 e or more.", "A Bader charge is not an oxidation state: in a salt it's usually smaller, and in an alloy it also counts how the atoms share the space.", "Our own script averages the atoms' charges, and gives any maximum of the density on a bond between two like atoms of a non-metal or metalloid to those atoms.", "The remaining notes are on the crystal's structure and ground state.", "The gap in r²SCAN is typically 20 to 30% too narrow, by our tests."], "structure": {"cell": {"a": 9.542, "b": 5.779, "c": 9.525, "beta": 111.7}, "sites": [["Ca", "4e", 0.0345, 0.1532, 0.1709], ["Ca", "4e", 0.3173, 0.6199, 0.8994], ["Ca", "4e", 0.4493, 0.0954, 0.8154], ["Al", "4e", 0.1192, 0.6107, 0.1086], ["Al", "4e", 0.2414, 0.1428, 0.9886], ["N", "4e", 0.1011, 0.1017, 0.4482], ["N", "4e", 0.1994, 0.011, 0.7981], ["N", "4e", 0.2032, 0.5983, 0.6056], ["N", "4e", 0.4384, 0.2383, 0.5632]], "relaxed_in": "r²SCAN", "starting_structure": "a measured one from the Crystallography Open Database"}, "values": {"mean_charges_e": {"Ca": 1.44, "Al": 2.45, "N": -2.3}, "charges_of_unlike_sites_e": {"N1": -2.39, "N2": -2.31, "N3": -2.32, "N4": -2.19}, "mean_basin_volumes_Å3": {"Ca": 12.8, "Al": 3.9, "N": 18.9}}, "ground_state": {"method": "r²SCAN", "program": "our DFT code", "energy_above_hull_meV_per_atom": 0, "magnetic_order": "none"}, "run_times": {"this_property": ["Our DFT code, r²SCAN single point with Bader charges (36 atoms, 96 k-points): 20 s on 16 vCPUs (AMD EPYC)."]}}